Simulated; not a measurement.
{"film": "amorphous Ga–Zn oxide (Ga:Zn = 1:5)", "defect": "one added H", "method": "Plane-wave PAW DFT in VASP 6.6.1, with the potentials In_d, Ga_d_GW, Zn, O and H, at 450 eV, in a periodic amorphous cell of about 72 metal atoms, made self-consistent at the one k-point (¼, ¼, ¼). Each run begins with a rough one in PBEsol, which in a charged cell gives a BRMIX warning, as it starts from neutral atoms. Every run is a single point at a structure that r²SCAN relaxed in our DFT code, in a cell that a learned potential had quenched. A defect's structure is a minimum from a search about one site. It needn't be the lowest there, nor its charge the stable one. The cell has one defect for about 100 O, and a uniform background cancels any charge. Its O are matched to the perfect film's by the least movement, which also names any vacant site, and a distance from the defect is from the nearest of that site and its H. r²SCAN and LAK are meta-GGAs, and HSE06 is a screened hybrid. A quadrupole coupling, as NMR sees it, is C_Q = eQV_zz/h, where V_zz is the largest principal value in size of the electric field gradient at the nucleus, with the atoms at rest and no spin. η is that tensor's asymmetry, from 0 to 1, and near 1 the sign of C_Q means little. Q is 2.85783 for ²H, −25.58 for ¹⁷O, 772 for ¹¹⁵In, 107 for ⁷¹Ga and 122 for ⁶⁷Zn, in mb (Pyykkö, Mol. Phys. 116, 1328, 2018), the last good to 8%. The cores are frozen, so their polarisation is left out. The atoms described are any H, any hydroxyl's O, the nearest metal to any H on metal and, where electrons are trapped, the nearby metal or pair of metals whose spheres gain most s electrons in r²SCAN. Beside an H, those must also match the metals that hold the electrons in our DFT code. If that leaves no O or no metal, the most changed one is added, which is that within 4 Å whose 1s level the defect moves most, up or down. In, Ga and Zn count as bonded to O within 2.65, 2.35 and 2.5 Å, and to H within 2.45, 2.2 and 2.25, and H to O within 1.3.", "film's_making": "The film is modelled by 7 cubic, periodic and stoichiometric cells of 150 atoms, with no surface and no hydrogen of their own. A learned potential cooled each from a melt, at 30 K/ps from 1,900 to 700 K, at no pressure. Most compositions were cooled more slowly, but those like this one then tend to crystallise. 1 more of this film's cells was dropped for beginning to crystallise. r²SCAN relaxed the cells to zero pressure, though a cube keeps a shear stress of about 1 GPa, and aged them: it put a vacancy (neutral, and +2) or a proton at each O, or a hydride beside each metal atom, relaxed, undid that and relaxed again, and kept any form that was over 0.04 eV lower with no O–O or metal–metal bond. A wider search can still find lower ones. A sputtered or ALD film isn't made so, and its structure may differ.", "known_errors": "Against PySCF's r²SCAN with all electrons in 11 small molecules, the gradients at In, Ga and Zn were on average 10 to 12% too small with the usual potentials, and 2 to 4% with semicore ones, which free the next s and p shells. With either they were about 4% too small at O, and 3% too large at H. In four cells of amorphous InGaZnO₄, semicore potentials raised In's by 10%, Ga's by 9% and Zn's by 4%. No value here is corrected for that. In five defects' cells with the usual potentials, a cutoff of 600 eV or four k-points moved an element's in r²SCAN by under 1% on average. No larger cell was tried, and no second code has repeated a film.", "lab_check": "Against seven measured couplings of Zn, Ga and O in crystalline oxides and hydroxides, r²SCAN's median miss was 20%, which misses our bar of 15%, LAK's 20% and HSE06's 18%. r²SCAN's were 20 to 26% too small at three Ga, 43% at the one Zn, and up to 17% too large at three O. With semicore potentials, which we tried afterwards, its median miss was 18%. We found none at In or H, or in a film.", "series": "Quadrupole couplings: added H atoms in amorphous Ga–Zn oxide (Ga:Zn = 1:5)", "cell": {"name": "cell 6, site 100", "atoms_with_no_defect": "Ga12 Zn60 O78", "side_Å": 12.24, "film's_density_g/cm³": 5.27}, "charge": "+1", "hydrogen_is": "a hydroxyl", "atoms_within_4_Å_of_the_defect_or_described_below,_by_their_numbers_in_this_cell,_xyz_in_Å": "H 150: 0.00 0.00 0.00; O 85: -0.19 -0.91 0.33; O 110: -0.32 1.54 -0.57; Zn 40: 1.66 1.63 0.13; Zn 64: -2.12 1.06 0.14; Zn 50: -1.53 -1.60 -1.02; Ga 3: 0.99 -2.19 0.95; O 139: -2.30 0.14 1.86; Zn 58: 0.08 1.91 -2.49; O 88: -2.94 -0.21 -1.09; O 90: -0.43 -1.86 -2.51; O 84: 3.02 0.72 -0.86; Zn 28: -1.90 -1.83 1.96; O 100: 2.63 -1.61 1.38; O 121: 2.26 1.60 2.02; O 75: 1.30 0.40 -3.21; Zn 52: -0.56 3.52 0.08; O 140: 1.07 -3.46 -0.34; O 149: -0.09 -2.79 2.36; O 136: -2.68 -2.54 0.23; Ga 9: 2.86 -0.15 -2.44; O 93: 1.37 3.52 -0.11; Zn 63: 1.32 -2.85 -2.12; Zn 22: 2.75 -0.24 2.66; O 118: -1.40 0.82 -3.53; Zn 12: 0.93 1.77 3.36; Ga 10: -0.15 -0.54 -3.89", "about_this_form": ["The perfect film here is a lower form of the cell, to which the search for this defect led.", "The film doesn't go back once this defect is undone, so its changes include a lasting rearrangement."], "nuclei": [{"nucleus": "²H of atom 150", "is": "a hydroxyl's H", "neighbours_(and_how_many_O_each_metal_has)": "nearest O at 0.987 and 1.68 Å; its O has Ga at 1.84 Å (4 O), Zn at 2.03 Å (4 O)", "C_Q_MHz": {"r²SCAN": 0.223, "LAK": 0.222, "HSE06": 0.224}, "η": {"r²SCAN": 0.09, "LAK": 0.09, "HSE06": 0.09}}, {"nucleus": "¹⁷O of atom 85", "is": "a hydroxyl's O", "neighbours_(and_how_many_O_each_metal_has)": "Ga at 1.84 Å (4 O), Zn at 2.03 Å (4 O); H at 0.987 Å", "from_the_defect_Å": 0.99, "in_the_perfect_film": "Ga at 1.81 Å (4 O), Zn at 1.96 Å (4 O), Zn at 2.08 Å (5 O)", "moved_from_there_Å": 0.49, "in_the_perfect_film_in_r²SCAN": {"C_Q_MHz": 4.15, "η": 0.23}, "C_Q_MHz": {"r²SCAN": -5.77, "LAK": -5.87, "HSE06": -5.91}, "η": {"r²SCAN": 0.91, "LAK": 0.83, "HSE06": 0.91}}, {"nucleus": "⁶⁷Zn of atom 40", "is": "the most changed metal within 4 Å", "neighbours": "O at 1.90, 1.94, 1.98 and 2.11 Å; nearest metal Zn at 2.92 Å", "from_the_defect_Å": 2.33, "in_the_perfect_film": "O at 1.98, 2.07, 2.08, 2.09 and 2.22 Å; nearest metal Zn at 3.00 Å", "moved_from_there_Å": 0.61, "in_the_perfect_film_in_r²SCAN": {"C_Q_MHz": -10.6, "η": 0.77}, "C_Q_MHz": {"r²SCAN": 21.7, "LAK": 22.1, "HSE06": 22.0}, "η": {"r²SCAN": 0.76, "LAK": 0.75, "HSE06": 0.79}}], "other_atoms_within_4_Å": {"columns": "the atom (and its neighbours), its distance from the defect in Å, C_Q in MHz in the perfect film in r²SCAN, the same here in r²SCAN, LAK and HSE06, and η here in r²SCAN", "rows": ["O 110 (Zn4) 1.68 -4.39 3.15 3.11 3.17 0.82", "Zn 64 (4 O) 2.38 -15.6 10.1 10.3 10.3 0.44", "Zn 50 (4 O) 2.44 21.2 -26.8 -27.1 -28.1 0.37", "Ga 3 (4 O) 2.58 12.8 13.3 13.4 14.1 0.79", "O 139 (GaZn2) 2.96 4.83 4.61 4.36 4.75 0.15", "Zn 58 (4 O) 3.14 -22.8 17.7 18.2 -18.2 0.99", "O 88 (Zn4) 3.14 1.98 1.02 0.97 1.05 0.55", "O 90 (GaZn3) 3.15 -2.55 3.64 3.45 3.75 0.71", "O 84 (GaZn2) 3.22 4.39 4.21 3.91 4.34 0.71", "Zn 28 (4 O) 3.28 3.4 -5.9 -6.0 -6.1 0.88", "O 100 (GaZn2) 3.38 4.64 4.62 4.25 4.80 0.24", "O 121 (Zn4) 3.42 -2.04 -1.74 -1.74 -1.75 0.78", "O 75 (Ga2Zn) 3.48 4.66 4.80 4.54 4.98 0.63", "Zn 52 (4 O) 3.56 18.7 23.4 23.8 23.8 0.53", "O 140 (GaZn2) 3.64 4.65 4.68 4.38 4.86 0.53", "O 149 (GaZn3) 3.66 2.18 2.11 1.99 2.25 0.83", "O 136 (Zn4) 3.70 2.07 -1.36 -1.33 -1.38 0.81", "Ga 9 (4 O) 3.76 20.3 19.8 19.7 20.5 0.34", "O 93 (Zn4) 3.78 -1.67 -1.45 -1.44 -1.48 0.71", "Zn 63 (4 O) 3.78 22.8 21.5 21.9 21.9 0.35", "Zn 22 (4 O) 3.84 19.2 17.7 17.9 18.1 0.60", "O 118 (Ga2Zn2) 3.89 3.48 3.10 3.03 3.17 0.73", "Zn 12 (4 O) 3.91 -39.0 -36.3 -36.4 -38.3 0.53", "Ga 10 (5 O, was 4 O) 3.93 -19.8 -21.2 -21.4 -22.2 0.18"]}, "run_times": ["r²SCAN ground state, with core levels and field gradients, in VASP, 2 runs (150 to 151 atoms): 495 to 536 s each on 16 vCPUs (AMD EPYC).", "LAK ground state, with core levels and field gradients, in VASP (151 atoms): 449 s on 16 vCPUs (AMD EPYC).", "HSE06 ground state, with core levels and field gradients, in VASP (151 atoms): 2,380 s on 16 vCPUs (AMD EPYC)."]}